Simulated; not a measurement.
{"formula": "HgSn2Bi2", "space_group": "I4/mmm", "property": "core-level shift in X-ray photoemission", "of": {"line": "Hg 4f", "reference": "mercury, in space group 166"}, "method": {"name": "r²SCAN without spin–orbit coupling, with a core electron lifted to the Fermi level on one atom in a supercell of 45 atoms, and the valence electrons relaxed (ΔSCF). Our own script subtracts the reference crystal's result", "program": "VASP 6.6.1", "known_error": "In our tests on 43 lines of metals it missed the measured shifts by 0.3 eV on average, and Pd's and Pt's in intermetallics were about 0.6 too high."}, "notes": ["A positive shift is a higher binding energy than the reference's. The initial-state part is from the level's depth in the ground state, and the screening part is positive where the hole is screened less well than in the reference. Satellites, vibrations and surfaces are left out.", "The level's depth is from the crystal's own cell, and the screening part from two runs of the supercell with the same settings, with the hole and without. There the hole's atom is a species of its own, and the others may have softer PAW files.", "The reference was calculated at its measured structure."], "structure": {"cell": {"a": 5, "c": 13.978}, "sites": [["Hg", "2a", 0, 0, 0], ["Sn", "4d", 0, 0.5, 0.25], ["Bi", "4e", 0, 0, 0.3779]], "relaxed_in": "r²SCAN+rVV10", "starting_structure": "a calculated one from the Alexandria database"}, "values": {"binding_energy_from_the_fermi_level_eV": 99.84, "binding_energy_shift_eV": -0.06, "initial_state_part_eV": -0.66, "screening_part_eV": 0.61, "counted_from": "the Fermi level", "reference_counted_from": "the Fermi level"}, "ground_state": {"method": "r²SCAN+rVV10", "program": "our DFT code", "energy_above_hull_meV_per_atom": 166, "magnetic_order": "none"}, "run_times": {"this_property": ["VASP, r²SCAN ground state with its core levels, 2 runs: 39 s (1 atom, 22×22×22 k-mesh) and 77 s (5 atoms, 512 k-points) on 16 vCPUs (AMD EPYC).", "VASP, r²SCAN ΔSCF core-level binding energy from a ground state and a core-hole run, 2 runs: 4.9 min (27 atoms, 50 k-points) and 6.7 min (45 atoms, 3×3×3 k-mesh) on 16 vCPUs.", "Together these used 3.6 vCPU-hours.", "Its runs, timed or not, include those on its reference."]}}